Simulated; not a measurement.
{"formula": "NbV2Mo3", "space_group": "P4/mmm", "property": "plasma frequency and Fermi velocity", "method": {"name": "r²SCAN", "program": "The DFT code and BoltzTraP2 26.3.1", "known_error": "In our tests on 28 metals, its plasma frequencies missed the measured ones by 13% in the median and were mostly too high, most of all in the magnets Fe and FeSn, at 1.7 and 2.6 times the measured."}, "notes": ["BoltzTraP2 interpolated the bands from 1360 irreducible k-points. The sums over the Fermi surface are at 300 K, without spin–orbit coupling. The plasma frequency is Drude's, unscreened. All electrons are taken to have one mean free path λ, which isn't calculated. Correlations that make electrons heavier are left out."], "values": {"plasma_frequency_eV": 7.33, "rms_fermi_velocity_1e5_m_per_s": 7.15, "resistivity_times_mean_free_path_1e-16_ohm_m2": 6.95, "lowest_plasma_frequency_eV": 6.46, "highest_plasma_frequency_eV": 7.73, "resistivity_times_mean_free_path_along_best_axis_1e-16_ohm_m2": 6.29, "resistivity_times_mean_free_path_along_worst_axis_1e-16_ohm_m2": 8.82}, "structure": {"cell": {"a": 3.114, "c": 9.342}, "sites": [["Nb", "1a", 0, 0, 0], ["V", "2g", 0, 0, 0.3372], ["Mo", "1d", 0.5, 0.5, 0.5], ["Mo", "2h", 0.5, 0.5, 0.1767]], "relaxed_in": "r²SCAN", "starting_structure": "a calculated one from the Alexandria database"}, "ground_state": {"method": "r²SCAN", "program": "dft", "energy_above_hull_meV_per_atom": 28, "magnetic_order": "none"}, "notes_on_the_results": {"notes": ["The plasma frequency is 7.73 eV in the ab plane and 6.46 along c, with a root mean square of 7.33. On their own k-mesh, these sums have 0.61 states per eV and atom at the Fermi level.", "The resistivity times λ is 6.29 × 10⁻¹⁶ Ω m² in the ab plane and 8.82 along c, with a harmonic mean of 6.95."]}, "run_times": {"this_property": ["r²SCAN single point with band energies, 5 runs (6 atoms, 486 k-points): from 11 s (bands at 90 k-points) to 23 s (bands at 320 k-points) on 4 vCPUs (AMD EPYC), summing to 84 s.", "r²SCAN single point with band energies, 2 runs (6 atoms, 486 k-points): 10 s (bands at 528 k-points) and 11 s (bands at 1,360 k-points) on 16 vCPUs (AMD EPYC).", "BoltzTraP2, band interpolation and Boltzmann transport, 4 runs (6 atoms, 10 bands): from 14 s (90 irreducible k-points) to 36 s (1,360 irreducible k-points) on 4 vCPUs (AMD EPYC), summing to 87 s.", "Together these used 17 vCPU-minutes."]}}